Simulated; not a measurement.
{"formula": "HgGa4As4Se", "space_group": "R3m", "property": "point defect", "of": {"defect": "Ga vacancy", "site": ["Ga", "3a", 0, 0, 0.1949]}, "method": {"name": "HSE06 supercell at one k-point, with the atoms held where r²SCAN+rVV10 left them after a search in PBEsol, and corrected for its size", "program": "VASP 6.6.1, with our DFT code for the band gap and the permittivities, and pydefect 0.10.1 for the correction"}, "notes": ["Charges from +1 to −3 were calculated, in a supercell of 70 atoms whose images lie 10.7 Å apart. There, at one mean-value k-point, away from Γ, VASP relaxed 23 defect structures with PBEsol, and then, with r²SCAN+rVV10, the best at each charge that the defect held. A relaxation stops, often at its first step in the second functional, once it is predicted to gain under 4 meV more in the first or 8 meV in the second, and that gain is counted. One that runs out of steps may have up to 50 meV left. The size correction (after Kumagai and Oba) uses a static permittivity of 14.7 to 15.8 by axis. Of three sites it is on the one that is lowest at a charge of −3, by 0.06 and 0.10 eV in PBEsol. Its other charges were started only there, and on another site its levels may differ. Of the four sites that Ga has, only three were calculated.", "The remaining notes are on the crystal's structure and ground state.", "Without spin–orbit coupling, a narrow gap in r²SCAN+rVV10 of a compound of Sb, Te, Hg or Tl can be too wide as well as too narrow.", "With spin–orbit coupling a gap in r²SCAN+rVV10 is usually too narrow, so it needn't be nearer the real one than the gap without."], "caution": "Some of these results are doubtful; see the notes after them.", "values": {"host_band_gap_eV": 0.98}, "structure": {"cell": {"a": 4.026, "c": 50.365}, "sites": [["Hg", "3a", 0, 0, 0], ["Ga", "3a", 0, 0, 0.1949], ["Ga", "3a", 0, 0, 0.3992], ["Ga", "3a", 0, 0, 0.5925], ["Ga", "3a", 0, 0, 0.7971], ["As", "3a", 0, 0, 0.0503], ["As", "3a", 0, 0, 0.2436], ["As", "3a", 0, 0, 0.4479], ["As", "3a", 0, 0, 0.8457], ["Se", "3a", 0, 0, 0.6402]], "relaxed_in": "r²SCAN+rVV10", "starting_structure": "a calculated one, made by putting other elements into a structure from the Materials Project or the Crystallography Open Database and relaxing it with the learned potential PET-OMat"}, "ground_state": {"method": "r²SCAN+rVV10", "program": "our DFT code", "energy_above_hull_meV_per_atom": 17, "magnetic_order": "none"}, "notes_on_the_results": {"notes": ["VASP then ran HSE06 on five of the defect's structures and on the perfect cell, with the atoms held. Those are the states that were stable in r²SCAN or might become so, and the hybrid hasn't tested any other charge. The valence-band top is the perfect cell's highest level, moved by r²SCAN's step from its k-point to the true top, and the gap of 1.0 eV is HSE06's by our DFT code. These values leave out spin–orbit coupling, which narrows the ground state's gap by 0.11 eV.", "The study in r²SCAN has these doubts. The closed shell at a charge of −1 came out unstable beside a stable open one, from whose structure it wasn't started. So a lower form or spin of it may have been missed, and its energy and levels aren't settled. That charge may be the lowest in mid-gap, so the energy there isn't settled. A separate search, for the crystal's neutral vacancies, which our DFT code relaxed from a learned potential's guesses, found this defect lower, with a formation energy at the valence-band top of 2.04 eV at a charge of 0, though perhaps on another site. So a stable charge or a level may be missing or wrong here. The hybrid ran only on its structures, so a level beside a charge of −1 isn't settled here either.", "As the Fermi level rises through the gap, the defect's charge seems to go from +1 to −2, then −3. (+1/−2) isn't settled, and came out 0.50 eV above the valence-band top and 0.49 eV below the conduction-band bottom. It takes more than one electron at once (negative U), and there the charge 0 lies 0.38 eV higher and −1 lies 0.13 eV higher. (−2/−3) lies 0.84 eV above the valence-band top and 0.15 eV below the conduction-band bottom.", "Counting from the valence-band top, the study from r²SCAN+rVV10's energies, in the same gap, has (+1/−2) at 0.36 eV; (−2/−3) at 0.55 eV. Not all of that study's levels are settled.", "At a charge of −3, its 4 nearest As (at first 2.46 Å away) move about 0.25 Å inwards. At a charge of −2, with one unpaired electron and 47% of the atoms' spin on two As, its 4 nearest As (at first 2.46 Å away) move about 0.25 Å inwards. At a charge of +1, one As atom nearby moves 2.3 Å, into the empty site, and then has 3 As at 2.48 to 2.55 Å.", "At a charge of −1 or above, the vacancy's holes can bond the anions around it in many ways. So further starting structures brought those anions together, or moved one towards the empty site. The most promising new structures, if any, were also relaxed in r²SCAN+rVV10, and count where it finds them clearly lower. A still lower one isn't ruled out. That near the conduction-band bottom, and at so high a charge, (−2/−3) may not lie in the gap at all, given the error of the correction for the cell's size.", "At a charge of +1 it has in effect become As on Ga's site beside a vacancy of As. No barrier to that change was calculated, so a plain vacancy may persist, with other levels. Only the nearest neighbours are listed, so longer bonds may be left out."], "on_the_method": {"known_error": "This sort of defect wasn't checked systematically, but donors' levels deeper than 0.1 eV were 0.3 eV from measured ones on average, and anion vacancies' 0.5 eV."}}, "run_times": {"this_property": ["Our DFT code, r²SCAN single point, 2 runs (10 atoms): 11 s (49 k-points) and 15 s (196 k-points) on 4 vCPUs (AMD EPYC).", "Our DFT code, r²SCAN single point with band energies (10 atoms, 121 k-points, bands at 88 k-points): 20 s on 16 vCPUs (AMD EPYC).", "Our DFT code, r²SCAN single point with band energies (10 atoms, 121 k-points, bands at 3 k-points): 15 s on 4 vCPUs (AMD EPYC).", "Our DFT code, HSE06 single point (10 atoms, 100 k-points): 1.9 min on 16 vCPUs (AMD EPYC).", "Our DFT code, r²SCAN single point with band energies (10 atoms, 100 k-points, bands at 4 k-points): 12 s on 4 vCPUs (AMD EPYC).", "Our DFT code, r²SCAN DFPT Γ-point phonons, permittivity and Born charges with their ground state (10 atoms, 196 k-points, further k-points of its own for the field's response): 3.1 min on 16 vCPUs (AMD EPYC).", "pydefect, finite-size charge corrections, 29 runs: 2 to 3 s each on 4 vCPUs (AMD EPYC), summing to 65 s.", "Its runs, timed or not, include those on the perfect crystal, and the semilocal search for the defect's structures."]}}